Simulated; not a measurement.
{"formula": "Ba2CaMoO6", "space_group": "Fm-3m", "property": "vacancy", "of": {"defect": "Ba vacancy", "charge": 0}, "method": {"name": "r²SCAN supercell, relaxed in a fixed cell", "program": "dft", "known_error": "In 25 pure metals the vacancy's energy was 0.3 eV from the measured one on average and up to 1.1 eV off, and five vacancies other than O's in compounds with a gap were 0.2 to 1.1 eV too low; no alloy or metallic compound was checked, and of magnetic compounds only two oxides, whose O vacancies were 0.3 and 0.9 eV too high."}, "notes": ["It is in a supercell of 60 atoms that repeats every 10.3 Å.", "In the compound the chemical potential of Ba is at most its element's, and wherever it is lower, the vacancy costs less by as much.", "Only the neutral defect was calculated, though in a crystal with a gap a charged one may cost less.", "The remaining notes are on the crystal's structure and ground state.", "The gap in r²SCAN is typically 20 to 30% too narrow, by our tests."], "caution": "Some of these results are doubtful; see the notes after them.", "structure": {"cell": {"a": 8.391}, "sites": [["Ba", "8c", 0.25, 0.25, 0.25], ["Ca", "4a", 0, 0, 0], ["Mo", "4b", 0.5, 0.5, 0.5], ["O", "24e", 0.2712, 0, 0]], "relaxed_in": "r²SCAN", "starting_structure": "a measured one from the Crystallography Open Database"}, "values": {"formation_energy_with_its_atom_put_in_its_element_eV": 8.9, "element_as": "bcc Ba (space group Im-3m)", "change_of_net_moment_muB": 0.0}, "ground_state": {"method": "r²SCAN", "program": "dft", "energy_above_hull_meV_per_atom": 0, "magnetic_order": "none"}, "notes_on_the_results": {"notes": ["Those differ slightly, which adds to the error of any difference between the runs, and can by itself fail a check.", "With no atom moved, it would take 10.41 eV in a run without spin, and perhaps far less with spin.", "Relaxing moves the nearest atoms: 12 O by between 0.60 Å inwards and 0.27 Å outwards. The only distance that shortens by 0.4 Å or more, to under 3.6 Å, is O–O, from 2.71 to 1.47 Å.", "The crystal's gap in r²SCAN is 2.50 eV, and the vacancy leaves no level deep in it, and no free electrons or holes.", "The vacancy is set against the supercell relaxed without it, which lies 0.10 eV under the undistorted crystal. A learned potential (PET-OMat) gave DFT its first guess. It finds the crystal itself ready to distort, as DFT does, so it didn't look for other minima, and one may be lower. Two further starting structures for DFT had a new bond between two of the vacancy's anions. One of those gave the lowest form. Its lead over the other forms may include the crystal's own gain. Also relaxed: the same site from its first guess, 0.06 eV higher (its largest move is O's 0.35 Å); the same site from a starting structure with bonded anions, 0.17 eV higher (its largest move is O's 1.86 Å, its shortest new contact is O–O at 1.48 Å and its highest filled level lies about 0.8 eV above the valence band)."]}, "run_times": {"this_property": ["The learned potential PET-OMat, relaxations of a supercell with a vacancy (59 atoms, 1 defect position): 46 s on 16 vCPUs (AMD EPYC).", "r²SCAN relaxation in a fixed cell, 6 runs (8 k-points): from 14 s (59 atoms, 5 steps) to 2.0 min (59 atoms, spin-polarised, 18 steps) on 16 vCPUs (AMD EPYC), summing to 4.4 min.", "r²SCAN single point, 13 runs: from 20 s (59 atoms, 8 k-points, spin-polarised) to 59 s (59 atoms, 3×3×3 k-mesh, spin-polarised) on 16 vCPUs (AMD EPYC), summing to 6.4 min.", "r²SCAN single point, 3 runs: from 9 s (10 atoms, 48 k-points) to 37 s (59 atoms, 8 k-points) on 4 vCPUs (AMD EPYC), summing to 58 s.", "r²SCAN relaxation in a fixed cell (59 atoms, 8 k-points, spin-polarised, 24 steps): 15 min on 16 vCPUs (AMD EPYC).", "r²SCAN single point, 2 runs (59 atoms, 8 k-points, spin-polarised): 2.1 to 2.2 min each on 16 vCPUs (AMD EPYC).", "Together these used 8.4 vCPU-hours.", "Its runs, timed or not, include those on the perfect crystal, but not any shared ones behind its element's energy."]}}